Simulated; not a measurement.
{"formula": "VPd2Au", "space_group": "Cmcm", "property": "Bader charges", "method": {"name": "r²SCAN, with Bader's analysis of the density", "program": "our DFT code", "known_error": "In our tests on over 100 crystals, our DFT code's and VASP's mean charges of an element differed by 0.01 e in the median, and by about 0.3 e at most, in perchlorates, where our DFT code's match a calculation with all the electrons."}, "notes": ["A Bader charge is not an oxidation state: in a salt it's usually smaller, and in an alloy it also counts how the atoms share the space.", "Our own script averages the atoms' charges, and gives any maximum of the density on a bond between two like atoms of a non-metal or metalloid to those atoms.", "Electrons between the atoms, as in an electride, count as an atom's unless the density has a maximum there.", "The values leave out spin–orbit coupling.", "The remaining notes are on the crystal's structure and ground state.", "r²SCAN can give a metal moments that are too large, or that the real one lacks, and can choose the wrong order."], "structure": {"cell": {"a": 5.593, "b": 9.538, "c": 4.592}, "sites": [["V", "4c", 0, 0.1607, 0.25], ["Pd", "8g", 0.2459, 0.914, 0.25], ["Au", "4c", 0, 0.6654, 0.25]], "relaxed_in": "r²SCAN", "starting_structure": "a calculated one from the Alexandria database"}, "values": {"mean_charges_e": {"V": 1.29, "Pd": -0.35, "Au": -0.58}, "mean_basin_volumes_Å3": {"V": 10.2, "Pd": 16.2, "Au": 18.6}}, "ground_state": {"method": "r²SCAN", "program": "our DFT code", "energy_above_hull_meV_per_atom": 0, "magnetic_order": "antiferromagnetic"}, "run_times": {"this_property": ["Our DFT code, r²SCAN single point with Bader charges (8 atoms, 756 k-points, spin-polarised): 68 s on 16 vCPUs (Intel Xeon)."]}}